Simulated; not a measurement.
{"formula": "Sc2Co", "space_group": "I4/mcm", "property": "plasma frequency and Fermi velocity", "method": {"name": "r²SCAN", "program": "The DFT code and BoltzTraP2 26.3.1", "known_error": "In our tests on 28 metals, its plasma frequencies missed the measured ones by 13% in the median and were mostly too high, most of all in the magnets Fe and FeSn, at 1.7 and 2.6 times the measured."}, "notes": ["BoltzTraP2 interpolated the bands from 612 irreducible k-points. The sums over the Fermi surface are at 300 K, without spin–orbit coupling. The plasma frequency is Drude's, unscreened. All electrons are taken to have one mean free path λ, which isn't calculated. Correlations that make electrons heavier are left out.", "These are the figures of the magnetic order that is given, and can change much with that order.", "The remaining notes are on the crystal's structure and ground state.", "r²SCAN puts the magnetic metals Cr, Fe and Co too low in energy beside many of their compounds, so one that has been made can seem unstable, most of all where that element is among its competing phases.", "r²SCAN can give a metal moments that are too large, or that the real one lacks, and can choose the wrong order."], "caution": "The crystal's structure or ground state is in some doubt; see the notes after the results.", "structure": {"cell": {"a": 6.324, "c": 5.623}, "sites": [["Sc", "8h", 0.1799, 0.6799, 0], ["Co", "4a", 0, 0, 0.25]], "relaxed_in": "r²SCAN", "starting_structure": "a measured one from the Crystallography Open Database"}, "values": {"plasma_frequency_eV": 2.37, "rms_fermi_velocity_1e5_m_per_s": 1.95, "resistivity_times_mean_free_path_1e-16_ohm_m2": 19.5, "lowest_plasma_frequency_eV": 1.58, "highest_plasma_frequency_eV": 2.68, "resistivity_times_mean_free_path_along_best_axis_1e-16_ohm_m2": 15.1, "resistivity_times_mean_free_path_along_worst_axis_1e-16_ohm_m2": 46.5}, "ground_state": {"method": "r²SCAN", "program": "dft", "energy_above_hull_meV_per_atom": 63, "magnetic_order": "antiferromagnetic"}, "notes_on_the_results": {"notes": ["The plasma frequency is 2.68 eV in the ab plane and 1.58 along c, with a root mean square of 2.37.", "The resistivity times λ is 15.1 × 10⁻¹⁶ Ω m² in the ab plane and 46.5 along c, with a harmonic mean of 19.5.", "The remaining notes are on the crystal's structure and ground state.", "Learned potentials relaxed some other structures of this formula and put them higher, and DFT didn't calculate them, so one may still be lower."]}, "run_times": {"this_property": ["r²SCAN single point with band energies, 8 runs (12 atoms, 384 k-points, spin-polarised): from 32 s (bands at 45 k-points) to 82 s (bands at 245 k-points) on 16 vCPUs, summing to 7.7 min.", "BoltzTraP2, band interpolation and Boltzmann transport, 4 runs (12 atoms, 18 bands): from 4 s (45 irreducible k-points) to 8 s (612 irreducible k-points) on 4 vCPUs, summing to 23 s.", "Together these used 2.1 vCPU-hours."]}}